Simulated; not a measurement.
{"reaction": "[CeF₅(H₂O)₂]⁻ + F⁻ ⇌ [CeF₆]²⁻ + 2 H₂O", "what": "Binding of F⁻, to give Ce(IV) with 6 × fluoride, at a net charge of −2", "ligand": {"name": "fluoride", "as_a_neutral_molecule": "HF", "SMILES_without_its_movable_protons,_and_with_its_donors_numbered": "[F-:1]"}, "about": "An equilibrium in water at 25 °C and infinite dilution, of the sort that decides what wet etches, cleans and polishes dissolve and keep in solution. A complex here has one central atom, and is given in its lowest form found, with whatever number of bound waters that has. Ions and ligands are crossed to fill series, so many of these species would really precipitate, polymerise or react further, or form too slowly to be seen, and none of that is considered.", "series": ["Binding of F⁻, to give M(IV) with 6 × fluoride, at a net charge of −2", "Binding of L, with a charge of −1, to give Ce(IV) with 6 × L, at a net charge of −2", "Binding of F⁻, to give Ce(IV) with n × fluoride, at a net charge of +4 − n"], "method": {"solvent": "There are two models of the water, both inside a continuum. The fuller one gives each solute 12 explicit outer waters, beyond any that are bound to its centre. The other has no outer waters. The continuum has no hydrogen bonds, and hydrates small or highly charged ions too weakly, so without outer waters a reaction that neutralises charge is often too favourable by many powers of ten.", "structures": "The learned potential OrbMol-v2, with a cheap continuum and corrections from DFT, searched the number of bound waters, the donors, the protons' places, the shape and the conformation. The lowest forms were then relaxed in B3LYP-D4 by PySCF, in C-PCM water with SMD's radii, with def2-SVP on H to F, def2-TZVP on heavier atoms (less the main groups' f functions), and diffuse functions on N, chalcogens and halogens. They were ranked by their free energy in ωB97M-V, the main method, less 8 kJ/mol for each bound water, which is our estimate of its gain from outer waters. The lowest was given outer waters, as were any close second and any likely form with one or two more bound waters, which may last only among outer ones. The lowest of those was then taken, by that method and the potential's vibrations, or by DFT's own where those were in doubt. It's used in every method. The model with no outer waters uses the form from which that cluster was begun, which needn't be its own lowest. Except under its clusters, a species is described below as it is with no outer waters.", "outer_waters": "The learned potential searched about 250 arrangements of the outer waters on that form, and B3LYP-D4 relaxed the whole of the likeliest cluster in which the solute keeps its protons and ligands. Its vibrations are from one-sided differences of DFT's forces, less the potential's estimate of their anharmonic error. A solute X has the chemical potential of X(H₂O)₁₂, less that of (H₂O)₁₂ at a twelfth of the liquid's concentration. One minimum so stands for the liquid's many arrangements. Bound waters may come off as it relaxes, which leaves more than 12 outer ones, and those further ones are subtracted at water's own chemical potential. The solute's conformation isn't searched again among the waters, so it may keep an inner hydrogen bond that they would really open. A free ligand, or an ion with only water's ligands, usually has the mean of two or three independent searches. Any CCSD(T) value with outer waters is ωB97M-V's, plus what CCSD(T) changes in the reaction without them, in which each proton is for this counted as H₃O⁺ less H₂O. There is none if a species has another form among the waters.", "free_energies": "All methods share the terms for nuclear motion: a rigid rotor with B3LYP-D4's unscaled harmonic vibrations, from differences of its forces, with Grimme's free-rotor entropy for modes under about 100 cm⁻¹. Small imaginary wavenumbers, which waters' nearly free turns often give, count as real. The terms include the spin's multiplicity and the symmetry number, which for a complex and its clusters is that of its donors on the nearest ideal polyhedron, halved if it's chiral and its ligand isn't. A linear complex has the whole molecule's, if that is larger. Other forms, conformers and orbital degeneracy aren't counted. Solutes are at 1 mol/L, and water is the pure liquid.", "stand_ins": "So it searched again, with a closed-shell element standing in for the centre, for the forms and outer waters of [CeF₅(H₂O)₂]⁻, and for the forms and outer waters of [CeF₆]²⁻. DFT relaxed both results with the real element, and the second was taken if it was clearly lower or a new form.", "energies": "Final energies are single points by PySCF, in the def2-TZVPD basis with density fitting, in SMD's continuum of water at 25 °C, with SMD18's radii for Br and I and at least 2 Å for each metal. Elements past Kr have def2's scalar-relativistic core potentials, and there is no other relativity, no spin–orbit coupling and no counterpoise correction. The second continuum is C-PCM, with 1.2 times the van der Waals radii (1.32 Å for H, and at least 2.4 Å for metals) and no surface tensions. The values in a vacuum are on the same structures. There most ions with two or more negative charges don't bind their last electrons, which only the basis holds in. Ce has def2-TZVP, with no diffuse functions.", "water": "With outer waters, a water molecule's chemical potential is the step from (H₂O)₁₂ to (H₂O)₁₃, by the means of about 16 searches of each. Without them, it's that of one molecule in the continuum, at 55.34 mol/L.", "properties": "Charges, spins and Wiberg's bond orders are of ωB97M-V's orbitals in SMD, in intrinsic atomic orbitals that are built on the free atoms' Hartree–Fock orbitals. The frontier levels are that calculation's too, where the lowest empty one is often a diffuse state, and the dipole is about the centre of mass.", "tests": "Of 464 species that were searched again with twice the starts, 13 came out over 14 kJ/mol lower with outer waters, which is 2.5 powers of ten in a constant, and 13 as much higher. The largest fall was 25 kJ/mol. Of 925 searches of outer waters on ions that had several, 1 ended over 25 kJ/mol above their middle one, or the lower of two. Such a stray is left out, but wouldn't be noticed in a complex with a ligand, which nearly always has only one. In 189 reactions with no outer waters, ωB97M-V/def2-QZVPPD was 2.9 kJ/mol from the main method on average (4.2% of their free energies' mean size). In 189 reactions with no outer waters, ωB97M-V by Psi4 was 0.9 kJ/mol from the main method on average (1.3% of their free energies' mean size).", "runs": "The runs below include those on rival forms, whose warnings needn't apply to the forms that are used."}, "results": [{"model": "with 12 outer waters", "equation": "[CeF₅(H₂O)₂]⁻ + F⁻ ⇌ [CeF₆]²⁻ + 2 H₂O", "known_error": "Against 553 binding constants that were measured, or follow from measured constants, ωB97M-V's values with 12 outer waters were 2.5 powers of ten off on average (50% of their mean size), with a mean error of +1.8. The other methods' average misses were: PBE0-D3(BJ) 3.3, r²SCAN-D4 2.9, CCSD(T) 2.5 (on 131). Between like-charged cases that differ only in the ion or the ligand, the 2741 changes were off by 67% of their measured mean size, and 92% of the 1754 of a power of ten or more had the right sign. Within one oxidation state, the 2708 changes were off by 67% of their measured mean size, and 92% of the 1736 of a power of ten or more had the right sign. The check of ωB97M-V, whose marks were 2 powers of ten, 50% and 85%, was missed. For the 270 with a ligand that we class, like this one, as binding by one donor, the mean error was +0.3, with a standard deviation of 1.9. For the 12 with this case's charges, the mean error was −0.8, with a standard deviation of 2.0. For the 44 with this ligand, the mean error was +0.1, with a standard deviation of 1.5. Too few have this ion to give an error for those.", "scatter": "Independent searches of one solute's outer waters scatter by about 6 kJ/mol, which here is a standard deviation of about 1.5 in the value.", "log₁₀ K of binding": {"ωB97M-V": -0.4, "PBE0-D3(BJ)": 0.0, "r²SCAN-D4": -1.8}, "agreement": "The 3 methods agree in sign, and span 1.8. They share the structures and the model of the water, whose errors aren't in that spread."}, {"model": "with no outer waters", "equation": "[CeF₅(H₂O)₂]⁻ + F⁻ ⇌ [CeF₆]²⁻ + 2 H₂O", "known_error": "Against 553 binding constants that were measured, or follow from measured constants, ωB97M-V's values with no outer waters were 9.3 powers of ten off on average (185% of their mean size), with a mean error of +9.3. The other methods' average misses were: PBE0-D3(BJ) 10.0, r²SCAN-D4 10.1, LC-ωPBE-D3(BJ) 10.4, CCSD(T) 9.1 (on 188). Between like-charged cases that differ only in the ion or the ligand, the 2741 changes were off by 121% of their measured mean size, and 93% of the 1754 of a power of ten or more had the right sign. Within one oxidation state, the 2708 changes were off by 120% of their measured mean size, and 93% of the 1736 of a power of ten or more had the right sign. The check of ωB97M-V, whose marks were 2 powers of ten, 50% and 85%, was missed. For the 270 with a ligand that we class, like this one, as binding by one donor, the mean error was +6.9, with a standard deviation of 5.1. For the 12 with this case's charges, the mean error was +3.5, with a standard deviation of 5.4. For the 44 with this ligand, the mean error was +14.4, with a standard deviation of 3.7. Too few have this ion to give an error for those.", "log₁₀ K of binding": {"ωB97M-V": 15.1, "PBE0-D3(BJ)": 16.4, "r²SCAN-D4": 15.9, "LC-ωPBE-D3(BJ)": 16.2}, "agreement": "The 4 methods agree in sign, and span 1.3, or 9% of ωB97M-V's value. They share the structures and the model of the water, whose errors aren't in that spread.", "in_another_continuum": {"ωB97M-V in C-PCM": 15.3}}], "free_energy's_parts_kJ_per_mol": {"ωB97M-V energy in a vacuum": 111.2, "ωB97M-V SMD solvation": -178.0, "B3LYP-D4 nuclear motion, with spin and symmetry": -19.7, "total with no outer waters": -86.5, "ωB97M-V change to the model with outer waters": 88.6, "total with 12 outer waters": 2.1}, "species": [{"species": "[CeF₅(H₂O)₂]⁻", "spin": "singlet", "coordination_number": 7, "shape": "pentagonal bipyramidal", "opposite_each_other": ["F and F", "F and H₂O", "F and H₂O"], "bonds_to_the_centre": [{"donor": "F", "B3LYP-D4_lengths_Å": [2.151, 2.151, 2.17, 2.17, 2.174], "ωB97M-V_bond_orders": [0.83, 0.83, 0.78, 0.78, 0.77]}, {"donor": "H₂O", "B3LYP-D4_lengths_Å": [2.61, 2.613], "ωB97M-V_bond_orders": [0.28, 0.28]}], "ωB97M-V_charges_e": {"Ce": 1.34, "F, on average": -0.53, "H₂O, on average": 0.15}, "most_positive_proton": {"on": "O", "ωB97M-V_charge_e": 0.425, "B3LYP-D4_bond_length_Å": 0.97}, "ωB97M-V_levels_eV": {"highest filled": -11.837, "lowest empty": -0.793}, "ωB97M-V_dipole_D": 6.62, "ωB97M-V_SMD_solvation_energy_kJ_per_mol": -313.0, "B3LYP-D4_zero_point_energy_kJ_per_mol": 140.6, "symmetry_number": 2, "searched": {"relaxations by the learned potential": 704, "constitutions ranked by DFT": 34, "forms that DFT began to relax": 19}, "other_forms": [{"form": "[CeF₅(H₂O)]⁻", "spin": "singlet", "shape": "octahedral", "donors": {"F": 5, "H₂O": 1}, "free_energy_above_it_with_no_outer_waters_kJ_per_mol": {"ωB97M-V": -8.5, "PBE0-D3(BJ)": -15.7, "r²SCAN-D4": -6.8, "LC-ωPBE-D3(BJ)": -17.8}}, {"form": "[CeF₅]⁻", "spin": "singlet", "shape": "trigonal bipyramidal", "donors": {"F": 5}, "free_energy_above_it_with_no_outer_waters_kJ_per_mol": {"ωB97M-V": 0.0, "PBE0-D3(BJ)": -12.6, "r²SCAN-D4": 2.9, "LC-ωPBE-D3(BJ)": -14.9}}], "forms_compared_with_outer_waters": {"about": "Each is from its own search, and as DFT left it. Their free energies are by ωB97M-V and the learned potential's vibrations, and are unsure by about 10 kJ/mol. ", "forms": [{"form": "[CeF₅(H₂O)₂]⁻", "spin": "singlet", "shape": "pentagonal bipyramidal", "donors": {"F": 5, "H₂O": 2}, "free_energy_kJ_per_mol": 0}, {"form": "[CeF₅(H₂O)₃]⁻", "spin": "singlet", "shape": "dodecahedral", "donors": {"F": 5, "H₂O": 3}, "free_energy_kJ_per_mol": 11}, {"form": "[CeF₅(H₂O)]⁻", "spin": "singlet", "shape": "octahedral", "donors": {"F": 5, "H₂O": 1}, "free_energy_kJ_per_mol": 17}]}, "its_clusters_with_outer_waters": [{"hydrogen_bonds_given_to_the_outer_waters": 4, "hydrogen_bonds_taken_from_them": 8, "ωB97M-V_charge_on_them_e": -0.11, "B3LYP-D4_bonds_to_the_centre_Å": {"F": [2.158, 2.162, 2.17, 2.217, 2.228], "H₂O": [2.496, 2.589]}, "ωB97M-V_chemical_potential_less_that_with_no_outer_waters_kJ_per_mol": -9.4}]}, {"species": "F⁻", "spin": "singlet", "ωB97M-V_most_negative_donor's_charge_e": -1.0, "ωB97M-V_levels_eV": {"highest filled": -10.196, "lowest empty": 3.901}, "ωB97M-V_dipole_D": 0.0, "ωB97M-V_SMD_solvation_energy_kJ_per_mol": -358.7, "B3LYP-D4_zero_point_energy_kJ_per_mol": 0.0, "symmetry_number": 1, "its_clusters_with_outer_waters": [{"hydrogen_bonds_given_to_the_outer_waters": 0, "hydrogen_bonds_taken_from_them": 5, "ωB97M-V_charge_on_them_e": -0.36, "ωB97M-V_chemical_potential_less_that_with_no_outer_waters_kJ_per_mol": -73.5}, {"hydrogen_bonds_given_to_the_outer_waters": 0, "hydrogen_bonds_taken_from_them": 4, "ωB97M-V_charge_on_them_e": -0.35, "ωB97M-V_chemical_potential_less_that_with_no_outer_waters_kJ_per_mol": -68.4}, {"hydrogen_bonds_given_to_the_outer_waters": 0, "hydrogen_bonds_taken_from_them": 4, "ωB97M-V_charge_on_them_e": -0.33, "ωB97M-V_chemical_potential_less_that_with_no_outer_waters_kJ_per_mol": -70.5}]}, {"species": "[CeF₆]²⁻", "spin": "singlet", "coordination_number": 6, "shape": "octahedral", "bonds_to_the_centre": [{"donor": "F", "B3LYP-D4_lengths_Å": [2.181, 2.181, 2.181, 2.181, 2.181, 2.181], "ωB97M-V_bond_orders": [0.77, 0.77, 0.77, 0.77, 0.77, 0.77]}], "ωB97M-V_charges_e": {"Ce": 1.33, "F, on average": -0.55}, "ωB97M-V_levels_eV": {"highest filled": -11.858, "lowest empty": -0.401}, "ωB97M-V_dipole_D": 0.03, "ωB97M-V_SMD_solvation_energy_kJ_per_mol": -788.1, "B3LYP-D4_zero_point_energy_kJ_per_mol": 19.4, "B3LYP-D4_symmetric_stretch_of_the_bonds_to_the_centre_cm⁻¹": 475, "symmetry_number": 24, "searched": {"relaxations by the learned potential": 704, "constitutions ranked by DFT": 18, "forms that DFT began to relax": 14}, "B3LYP-D4_harmonic_wavenumbers_cm⁻¹": "70 74 88 103 104 108 122 129 131 345 347 381 383 386 475", "B3LYP-D4_atoms_Å": "Ce 0.000 0.000 0.000; F -0.772 1.687 -1.146; F -1.298 -1.353 -1.114; F 0.771 -1.685 1.149; F -1.575 0.289 1.481; F 1.293 1.354 1.118; F 1.574 -0.287 -1.481", "its_clusters_with_outer_waters": [{"hydrogen_bonds_given_to_the_outer_waters": 0, "hydrogen_bonds_taken_from_them": 7, "ωB97M-V_charge_on_them_e": -0.35, "B3LYP-D4_bonds_to_the_centre_Å": {"F": [2.141, 2.143, 2.179, 2.182, 2.217, 2.256]}, "ωB97M-V_chemical_potential_less_that_with_no_outer_waters_kJ_per_mol": -9.6}], "the_first_cluster's_B3LYP-D4_atoms_Å": "Ce 0.000 0.000 0.000; F 0.641 -0.704 -2.002; F 2.025 0.031 0.701; F 0.172 2.098 -0.575; F -2.110 -0.019 -0.798; F -0.783 0.561 1.912; F -0.162 -2.099 0.562; O -3.827 -2.124 -1.287; O -2.694 0.583 -3.434; H -3.692 -2.163 -2.260; H -3.211 -1.420 -0.995; H -2.492 0.382 -2.495; H -2.901 1.544 -3.441; O -0.115 3.214 -3.034; H -0.006 2.388 -3.562; H 0.018 2.904 -2.112; O -0.776 -5.147 -1.883; H -0.681 -4.275 -2.343; H -1.610 -5.067 -1.381; O -3.319 -4.650 -0.577; H -3.529 -3.693 -0.773; H -4.087 -5.001 -0.101; O -1.587 -6.700 -3.976; H -1.205 -6.164 -3.233; H -1.206 -6.318 -4.781; O -0.536 -2.834 -3.300; H -0.147 -2.071 -2.824; H -1.434 -2.546 -3.575; O -1.430 -4.285 1.489; H -0.955 -3.483 1.178; H -2.110 -4.443 0.797; O -3.476 2.424 -0.473; H -3.302 2.814 -1.355; H -3.034 1.555 -0.511; O -0.042 0.712 -4.270; H -1.008 0.620 -4.098; H 0.353 0.209 -3.528; O -3.136 -2.033 -3.984; H -3.633 -2.332 -4.760; H -3.107 -1.050 -4.027; O -4.077 -5.564 -3.242; H -3.815 -5.266 -2.347; H -3.262 -5.980 -3.597; O -2.824 3.315 -3.079; H -3.180 4.038 -3.616; H -1.833 3.403 -3.104; O 0.291 -6.426 1.370; H 0.390 -6.727 2.285; H -0.323 -5.651 1.428"}], "run_times": ["a search by a learned potential (OrbMol-v2, with a cheap continuum), with single points by B3LYP-D4 in C-PCM water in PySCF, 3 runs (3 to 18 atoms): 18 to 330 s each on 8 vCPUs (AMD EPYC).", "relaxation of the likeliest forms by B3LYP-D4 in C-PCM water, in PySCF, 7 runs (7 to 18 atoms): 28 to 848 s each on 8 vCPUs (AMD EPYC, Intel Xeon).", "a search by a learned potential (OrbMol-v2, with a cheap continuum), with single points and forces by B3LYP-D4 in C-PCM water in PySCF, 2 runs (16 to 18 atoms): 231 to 298 s each on 8 vCPUs (Intel Xeon).", "a search by a learned potential (OrbMol-v2, with a cheap continuum and a closed-shell stand-in for the centre), with single points by B3LYP-D4 in C-PCM water in PySCF, 2 runs (10 to 15 atoms): 82 to 211 s each on 8 vCPUs (AMD EPYC).", "a search by a learned potential (OrbMol-v2, with a cheap continuum and a closed-shell stand-in for the centre), with single points and forces by B3LYP-D4 in C-PCM water in PySCF, 2 runs (16 to 18 atoms): 334 to 443 s each on 8 vCPUs (AMD EPYC, Intel Xeon).", "relaxation of the likeliest forms by B3LYP-D4 in C-PCM water, in PySCF (3 atoms): 17 s on 4 vCPUs (AMD EPYC).", "vibrations by B3LYP-D4 in C-PCM water, in PySCF, 3 runs (3 to 7 atoms): 5 to 292 s each on 4 vCPUs (AMD EPYC, Intel Xeon).", "def2-TZVPD single points in PySCF, in four functionals in SMD water, and in ωB97M-V also in C-PCM and a vacuum, 7 runs (1 to 15 atoms): 8 to 438 s each on 4 vCPUs (AMD EPYC, Intel Xeon).", "vibrations by B3LYP-D4 in C-PCM water, in PySCF, 2 runs (9 to 12 atoms): 124 to 230 s each on 16 vCPUs (AMD EPYC).", "a search for forms with more bound waters by a learned potential (OrbMol-v2, with a cheap continuum), with single points by B3LYP-D4 in C-PCM water in PySCF, 2 runs (13 to 18 atoms): 78 to 90 s each on 8 vCPUs (AMD EPYC, Intel Xeon).", "a search of outer waters by a learned potential (OrbMol-v2, with a cheap continuum), 8 runs (37 to 51 atoms): 409 to 805 s each on 32 vCPUs (AMD EPYC, Intel Xeon).", "relaxation with outer waters by B3LYP-D4 in C-PCM water, in PySCF, 13 runs (37 to 51 atoms): 219 to 2,870 s each on 16 vCPUs (AMD EPYC, Intel Xeon).", "a search of outer waters by a learned potential (OrbMol-v2, with a cheap continuum), with a closed-shell stand-in for the centre, 5 runs (43 to 51 atoms): 636 to 1,403 s each on 32 vCPUs (AMD EPYC, Intel Xeon).", "def2-TZVPD single points in PySCF, in three functionals in SMD water, 3 runs (43 to 48 atoms): 1,009 to 1,398 s each on 16 vCPUs (AMD EPYC).", "def2-TZVPD single points in PySCF, in three functionals in SMD water, 2 runs (49 to 51 atoms): 872 to 1,112 s each on 32 vCPUs (AMD EPYC, Intel Xeon).", "vibrations with outer waters by B3LYP-D4 in C-PCM water, in PySCF, 7 runs (37 to 49 atoms): 590 to 2,990 s each on 32 vCPUs (AMD EPYC, Intel Xeon).", "single point by B3LYP-D4 in C-PCM water, in PySCF (1 atoms): 10 s on 4 vCPUs (AMD EPYC).", "def2-TZVPD single points in PySCF, in three functionals in SMD water, 3 runs (37 atoms): 510 to 528 s each on 8 vCPUs (AMD EPYC)."]}